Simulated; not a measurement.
{"formula": "BiPS4", "space_group": "Ibca", "property": "point defect", "of": {"defect": "interstitial H"}, "method": {"name": "HSE06 supercell at one k-point, with the atoms held where r²SCAN+rVV10 left them after a search in PBEsol, and corrected for its size", "program": "VASP 6.6.1, with our DFT code for the band gap and the permittivities, and pydefect 0.10.1 for the correction", "known_error": "Hydrogen's levels were 0.09 eV from measured ones on average in eight semiconductors."}, "notes": ["Charges from +1 to −1 were calculated, in a supercell of 48 atoms whose images lie 10.6 Å apart. There, at one mean-value k-point, away from Γ, VASP relaxed eleven defect structures with PBEsol, and then, with r²SCAN+rVV10, the best at each charge that the defect held. A relaxation stops, often at its first step in the second functional, once it is predicted to gain under 4 meV more in the first or 8 meV in the second, and that gain is counted. One that runs out of steps may have up to 50 meV left. The size correction (after Kumagai and Oba) uses a static permittivity taken as 25 to 96 by axis. In our DFT code's perturbation theory with r²SCAN a polar vibration is too near zero in frequency to fix the permittivity, and that vibration is taken as real and very soft.", "Only its likeliest places were calculated, so a lower one may have been missed. Only the nearest neighbours are listed, so longer bonds may be left out.", "The remaining notes are on the crystal's structure and ground state.", "Without spin–orbit coupling, the gap in r²SCAN+rVV10 of a compound of Pb, Bi or Po can be far wider than the real one, as it is in PbTe and Bi₂Te₃.", "With spin–orbit coupling a gap in r²SCAN+rVV10 is usually too narrow, so it needn't be nearer the real one than the gap without."], "caution": "The crystal's structure or ground state is in some doubt; see the notes after the results.", "structure": {"cell": {"a": 11.058, "b": 10.6, "c": 19.535}, "sites": [["Bi", "8e", 0, 0.25, 0.1059], ["Bi", "8e", 0, 0.25, 0.3624], ["P", "8c", 0.0366, 0, 0.25], ["P", "8d", 0.25, 0.2814, 0], ["S", "16f", 0.0707, 0.0046, 0.6646], ["S", "16f", 0.0958, 0.1108, 0.4964], ["S", "16f", 0.1409, 0.1584, 0.2578], ["S", "16f", 0.2404, 0.1738, 0.0864]], "relaxed_in": "r²SCAN+rVV10", "starting_structure": "a measured one from the Crystallography Open Database"}, "values": {"host_band_gap_eV": 2.29, "stable_charges": [1, -1], "transition_levels": [{"charges": "+1/-1", "above_valence_band_eV": 2.12, "below_conduction_band_eV": 0.17}]}, "ground_state": {"method": "r²SCAN+rVV10", "program": "our DFT code", "energy_above_hull_meV_per_atom": 0, "magnetic_order": "none"}, "notes_on_the_results": {"notes": ["VASP then ran HSE06 on three of the defect's structures and on the perfect cell, with the atoms held. Those are the states that were stable in r²SCAN or might become so, and the hybrid hasn't tested any other charge. The valence-band top is the perfect cell's highest level, moved by r²SCAN's step from its k-point to the true top, and the gap of 2.3 eV is HSE06's by our DFT code. These values leave out spin–orbit coupling, which narrows the ground state's gap by 0.38 eV.", "As the Fermi level rises through the gap, the defect's charge goes from +1 to −1. (+1/−1) lies 2.12 eV above the valence-band top and 0.17 eV below the conduction-band bottom. It takes more than one electron at once (negative U), and there the charge 0 lies 0.16 eV higher by a hydrogen-like estimate.", "Counting from the valence-band top, the study from r²SCAN+rVV10's energies, in the same gap, has (+1/−1) at 2.05 eV.", "At a charge of +1, it has 1 S at 1.39 Å. At a charge of −1, it has 1 Bi at 1.83 Å, and one Bi atom has moved 0.9 Å towards it.", "The remaining notes are on the crystal's structure and ground state.", "An estimate puts this formula's other structure higher. It rests on a stored DFT result in our DFT code's r²SCAN+D4, shifted by a fit to the scale of our DFT code's r²SCAN+rVV10. Only the shift depends on a structure that a learned potential relaxed.", "The ground state's band edges weren't searched for again with spin–orbit coupling, so its gap with that may be too wide."]}, "run_times": {"this_property": ["Our DFT code, r²SCAN single point (48 atoms, 12 k-points): 49 s on 4 vCPUs (AMD EPYC).", "Our DFT code, r²SCAN single point (48 atoms, 32 k-points): 18 s on 16 vCPUs (AMD EPYC).", "Our DFT code, r²SCAN single point with band energies, 4 runs (48 atoms): from 14 s (12 k-points, bands at 4 k-points) to 41 s (12 k-points, bands at 37 k-points) on 16 vCPUs (AMD EPYC), summing to 89 s.", "Our DFT code, HSE06 single point with band energies (48 atoms, 9 k-points, bands at 2 k-points): 4.8 min on 32 vCPUs (AMD EPYC).", "Our DFT code, r²SCAN DFPT Γ-point phonons, permittivity and Born charges with their ground state (48 atoms, 16 k-points, further k-points of its own for the field's response): 6.0 min on 16 vCPUs (AMD EPYC).", "Our DFT code, r²SCAN DFPT Γ-point phonons with their ground state (48 atoms, 72 k-points): 21 min on 16 vCPUs (AMD EPYC).", "pydefect, finite-size charge corrections, 16 runs: 2 to 3 s each on 4 vCPUs (AMD EPYC), summing to 35 s.", "Its runs, timed or not, include those on the perfect crystal, and the semilocal search for the defect's structures."]}}